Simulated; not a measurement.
{"property": "adsorption energy", "adsorbate": "HBr", "adsorbate_name": "hydrogen bromide", "adsorbate_formula": "HBr", "surface": "Mo(110), with half a layer of O in threefold hollows (2×1)", "series": ["Adsorption of the hydrides of Ge, As, Se and Br on Mo(110), with half a layer of O in threefold hollows (2×1), changing the element", "Adsorption of the hydrogen halides on Mo(110), with half a layer of O in threefold hollows (2×1), changing the halogen", "Adsorption of HBr on metals with adsorbed O, changing the metal, with its usual cover of O", "Adsorption of HBr on the metals, nitrides and oxides that meet in selective deposition, changing the surface"], "definition": "The energy of the slab with one adsorbate, less those of the relaxed clean slab and the free adsorbate, so that a negative one means binding. It has no zero-point, thermal or spin–orbit term.", "method": "Plane-wave PAW DFT, with a dipole correction and Gaussian smearing of 0.2 eV, extrapolated to none. r²SCAN+rVV10 relaxed the slabs at a cutoff of 570 eV with a Γ-centred 3×3 mesh. rev-vdW-DF2, vdW-DF2 and RPBE each relaxed the lowest structure and its references again, with no search of its own (so a looser form may be lower in it) and with the slab scaled to its own lattice, at 510 eV (570 for vdW-DF2). The free adsorbate is in a box, at Γ with 0.01 eV of smearing. The DFT code's cutoffs are the middle of a smooth edge, and its single points have its search for lower electronic states. The slab's runs have no spin.", "slab": "The slab was cut from the bulk crystal, with 4 atomic layers. The lowest 2 are held at the bulk's places. Its cell has 64 Mo and 8 O, and one adsorbate on one side, which is 0.89 per nm².", "search": "The learned potential PET-MAD with D3 and another learned potential proposed poses from 208 starts and 24 further moves. DFT took a few steps in 18 trials, and went on to relax 12. The search was for the whole molecule, and didn't look for its reactions, whose products may lie much lower. Starts were put in contact, so a barrier may lie between the gas and a structure here.", "known_errors": "This sort of face wasn't checked against measurements. On others r²SCAN+rVV10 mostly bound small adsorbates too strongly, with mean errors of 23% for atoms, radicals and CO on bare metals, 31% for other molecules there and 41% on bare conducting compounds. Against the RPA on its own structures, on Cu, Ru, Mo and TiN, r²SCAN+rVV10 bound molecules more strongly by 0.42 eV on average (44%, in 38 cases), and atoms and radicals by 0.45 eV (12%, in 17). rev-vdW-DF2 did so by 21% and 13%. In 70 random cases, two searches that were at least as thorough as this one differed by over 0.05 eV in five (by up to 1.2 eV, or about 50%), and in a sixth only one of them found a minimum with the molecule whole. So a lower structure is missed in a few per cent or more. In 25 cases, 1.3 to 2 times the area moved the energy by 0.02 eV on average (1%), and 0.19 at most. On ten metallic faces two more held layers moved CO's and O's energies by 0.06 eV on average (2%), and by 0.13 at most.", "notes": ["The pattern of O is borrowed from W(110)."], "outcome": "No start stayed whole when DFT relaxed it, even one that began with no bond to the surface, so there is no value for the whole adsorbate. The rest is for the lowest product of those starts or of the same at other sites, which needn't be the lowest that there is.", "energy_of_that_product_eV": {"r²SCAN+rVV10": -2.29, "rev-vdW-DF2": -2.05, "vdW-DF2": -1.52, "RPBE": -1.37}, "agreement": "The 4 functionals agree on the sign. They span 0.92 eV, or 40% of r²SCAN+rVV10's value.", "in_r²SCAN+rVV10": {"geometry": {"about": "A bond here is a distance within 0.4 Å of the sum of two covalent radii, or 0.3 Å with H.", "binding": "It is split into Br (bonded to the surface's Mo) and H (bonded to the surface's Mo). Within the adsorbate 1 Br–H bond opened.", "bonds_to_the_surface": {"adsorbate Br to surface Mo (which had 1 O among its neighbours)": {"ang": [2.64, 2.74], "bond_index_ICOBI": [0.35, 0.28]}, "adsorbate Br to surface Mo (which had 2 O among its neighbours)": {"ang": [2.73], "bond_index_ICOBI": [0.27]}, "adsorbate H to surface Mo (which had 1 O among its neighbours)": {"ang": [1.85, 2.08], "bond_index_ICOBI": [0.33, 0.18]}, "adsorbate H to surface Mo (which had 2 O among its neighbours)": {"ang": [2.03], "bond_index_ICOBI": [0.19]}}, "height_of_its_lowest_Br_over_the_outermost_O_ang": 1.03, "largest_move_in_the_slab_but_for_H_ang": {"O": 0.16}, "shortest_distance_to_its_periodic_images_ang": 8.13}, "rVV10's_term_within_the_whole_eV": -0.29, "bader_charges_e": {"net_on_the_adsorbate's_atoms": -0.85, "at_its_closest_bonds_before_and_after": {"adsorbate Br": [-0.13, -0.43], "surface Mo (which had 2 O among its neighbours)": [0.62, 0.72], "adsorbate H": [0.13, -0.42], "surface Mo (which had 1 O among its neighbours)": [0.37, 0.61]}}, "dipole_of_the_free_adsorbate_debye": 0.83, "work_function_clean_and_covered_eV": [5.17, 5.19], "d_band_centre_of_the_clean_site_from_the_fermi_level_eV": {"Mo": -0.37}, "structure": {"about": "In Å, from the slab's nearest atom, with z along the outward normal.", "cell_ang": [[10.891, 0.0, 0.0], [-3.63, 10.268, 0.0], [0.0, 0.0, 25.0]], "adsorbate": ["Br -2.17 3.48 2.18", "H -1.21 0.82 1.14"], "nearest_atoms_of_the_slab": ["Mo 0.00 0.00 0.00", "Mo -2.66 -0.08 0.03", "Mo -0.90 2.56 0.05", "O 1.46 0.83 1.15", "Mo -3.58 2.51 0.05", "Mo -1.87 5.14 0.02", "O -4.08 0.83 1.16", "O 0.64 3.42 1.17", "O -5.06 3.45 1.12", "O -3.16 -1.73 1.15", "O -0.37 6.01 1.15", "Mo -1.75 1.24 -2.21", "Mo -4.48 5.07 0.01", "Mo -1.71 -2.65 0.03", "Mo 1.94 2.46 0.00"]}}, "as_the_other_functionals_relaxed_it": {"rev-vdW-DF2": {"lattice_longer_by_percent": 0.1, "bond_from_its_Br_to_Mo_ang": 2.64}, "vdW-DF2": {"lattice_longer_by_percent": 2.7, "bond_from_its_Br_to_Mo_ang": 2.75}, "RPBE": {"lattice_longer_by_percent": 1.0, "bond_from_its_Br_to_Mo_ang": 2.67}}, "orbital_levels_from_the_vacuum_eV": {"about": "An empty level within 1.2 eV of the vacuum is left out.", "r²SCAN+rVV10": {"free_adsorbate": {"highest_filled": -7.74}}}, "runs_below": "They are those on the slab with its adsorbate, and any that ran out of memory. The references' had like inputs, and are left out with their warnings. The first steps were stopped after six on purpose, which the DFT code can call a failure.", "run_times": ["relaxations with a learned potential, and not DFT (74 atoms): 22 s on one shared H100.", "search for poses with the learned potential PET-MAD-S 1.6.0 and D3 (74 atoms): 520 s on 16 vCPUs (AMD EPYC).", "r²SCAN+rVV10 first steps from several poses in the DFT code, 5 runs (74 atoms): 960 to 1,785 s each on 8 vCPUs (AMD EPYC, Intel Xeon).", "r²SCAN+rVV10 relaxation, 11 runs (74 atoms): 430 to 1,426 s each on 8 vCPUs (AMD EPYC).", "run in the DFT code that needed more memory, 2 runs: 453 to 553 s each on 8 vCPUs (AMD EPYC).", "r²SCAN+rVV10 single point (74 atoms): 471 s on 16 vCPUs (AMD EPYC).", "r²SCAN+rVV10 single point (74 atoms): 495 s on 8 vCPUs (AMD EPYC).", "rev-vdW-DF2 relaxation (74 atoms): 216 s on 8 vCPUs (AMD EPYC).", "rev-vdW-DF2 single point (74 atoms): 226 s on 8 vCPUs (Intel Xeon).", "vdW-DF2 relaxation (74 atoms): 432 s on 8 vCPUs (AMD EPYC).", "vdW-DF2 single point (74 atoms): 146 s on 8 vCPUs (AMD EPYC).", "RPBE relaxation (74 atoms): 268 s on 8 vCPUs (AMD EPYC).", "RPBE single point (74 atoms): 128 s on 8 vCPUs (AMD EPYC)."]}